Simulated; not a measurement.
{"title": "an adsorbed PtCl taking Cl from the terrace, and leaving as PtCl₂, on Pt(111) with 6 Cl on the cell's terrace", "sort": "a metal adatom's uptake of a ligand, and its desorption", "process": "chemical etching, by neutral molecules or atoms in a vacuum, with no ions, light or solvent", "equation": "*PtCl + *Cl → PtCl₂(g)", "notation": "A star marks an atom or group that is bound to the metal, and (g) one molecule in the gas. The adatom is written with every ligand that touches it, whether or not that also touches the terrace.", "surface": "Pt(111), with one Pt adatom as *PtCl, and 6 further Cl on the terrace in each cell (5.6 per nm²). A learned potential relaxed 240 arrangements, and DFT 3 of the lowest that have just those ligands on the adatom, a further Cl near it and a whole terrace. The lowest that kept those ligands and the terrace in DFT is used, and another form may be lower.", "series": [{"series": "A metal's adatom takes a ligand from the terrace and desorbs (the element that it takes: Cl; the atoms of that element that it already has: 1; its other ligands, which are O atoms: 0; the atoms of that element on the cell's terrace: 6)", "what_changes": "the metal and its face", "here": "Pt on Pt(111)"}, {"series": "A metal's adatom takes a ligand from the terrace and desorbs (the metal and its face: Pt on Pt(111); the element that it takes: Cl; its other ligands, which are O atoms: 0; the atoms of that element on the cell's terrace: 6)", "what_changes": "the atoms of that element that it already has", "here": 1}, {"series": "A metal's adatom takes a ligand from the terrace and desorbs (the metal and its face: Pt on Pt(111); the element that it takes: Cl; the atoms of that element that it already has: 1; its other ligands, which are O atoms: 0)", "what_changes": "the atoms of that element on the cell's terrace", "here": 6}], "method": {"slab": "The slab was cut from the bulk crystal, with 4 atomic layers. The lowest 2 are held at the bulk's places. For this record DFT relaxed all but the 32 held atoms of the slab's 72 (Pt₆₅Cl₇), in a periodic cell of 11.10 by 11.10 Å at 120° (1.07 nm²) that is 22.5 Å high.", "dft": "Plane-wave PAW DFT, with a cutoff of 570 eV (around which the plane waves fade out), a 3×3 mesh of k-points centred on Γ, Gaussian smearing of 0.2 eV and a dipole correction. Each gas is one molecule in a box, at the same cutoff. Structures were converged on r²SCAN+rVV10's own forces, to 0.03 eV/Å unless a doubt says otherwise, by our optimiser, in which a learned potential only chooses the next point. Each energy is then a single point with a search for lower electronic states, magnetic ones included. The values in rev-vdW-DF2 and RPBE are such single points on r²SCAN+rVV10's structures, and not those methods' own minima or saddles. RPBE has no dispersion term, so can put a state that dispersion binds, as it does a large adsorbed molecule, far too high.", "search": "Paths were searched with the potential PET-MAD (PET-MAD-S 1.6, learned from r²SCAN without spin), with D3(BJ) added. From 8 choices of reacting atoms it relaxed 414 poses with the bonds half made, tried to climb from 67 of them to saddles, and drove the bonds from 40 other starts, and found 40 paths, repeats included. The choices were of these sorts: with Cl pulled along the terrace; with Cl pulled off the terrace. 7 of the lowest paths were then tried in DFT. The record gives the lowest, preferring those without side reactions. Each saddle has a negative curvature in DFT, and was followed down on both sides. A lower path, or another reaction altogether, may exist. Beside those counts, a second search from 78 new starts, with another learned potential, offered DFT three further paths. The path that is given came from it. Lastly, a learned potential tried 163 hops, turns and uptakes, in search of a lower route, with any minima that the terrace's symmetry or an exchange of like atoms relates taken as one. That gave none that DFT confirmed as clearly lower.", "zero_point_terms": "They are harmonic, from the vibrations of 8 atoms at and around the reacting bonds, with all the others held.", "warnings": "The optimiser's points go through the program's interface for dynamics, which can warn of a trajectory's energy whenever the search jumps to an unrelated structure. A real change of electronic state at a given structure shows against its single point, and is then listed as a doubt."}, "known_errors": ["This sort of step hasn't been checked against measurements. In a related check of 14 measured bonds of H, O, Cl and I atoms to metals, r²SCAN+rVV10 overbound by a mean 12% (28% in the four with a halogen), where RPBE erred by 5%.", "In 25 such steps whose site and path were searched again, from other seeds and harder, the barrier moved by a mean 0.09 eV (16%). It fell by 0.1 to 0.2 eV in four, and rose by 0.1 to 0.5 eV in six. ", "Energies are electronic ones, extrapolated to no smearing, with no zero-point, thermal or entropy terms and no spin–orbit coupling. They hold for this slab and coverage, and the slab's size wasn't varied for this case.", "The adatom stands for one that a step edge, an ion or earlier etching has supplied, and the cost of making it isn't included. Real metals often etch through a thicker reacted layer, or as dimers and trimers, which weren't calculated."], "doubts": ["The leaving molecule has an open shell, for which semilocal DFT without spin–orbit coupling is less sure. That bears only on the energies to the gas.", "Some of these results are doubtful; see the notes after them."], "reacting_bonds": {"mechanism_searched": "The adatom binds one more Cl, which may also stay bound to the terrace. The path ends at the adsorbed PtCl₂, if that has a minimum, and the desorption is then given only as an energy.", "bonds_to_form": ["Pt65–Cl67"], "bonds_free_to_break_or_stay": ["Pt56–Cl67", "Pt51–Cl67"]}, "outcome": "One saddle was found on the path. The step's largest rise is from the path's end to the products apart. The barrier's saddle is that of the approach across the terrace, with the new bond's atoms still 3.4 Å apart. At the path's end the new ligand is on 1 terrace atom.", "values": [{"quantity": "barrier", "definition": "The energy of the saddle less that of the surface before the step.", "eV": {"r²SCAN+rVV10": 0.08, "rev-vdW-DF2": 0.09, "RPBE": 0.1}, "agreement": "The slab's 2 methods with dispersion span 0.01 eV.", "zero_point_term_to_add_eV": {"r²SCAN+rVV10": -0.01}}, {"quantity": "reverse barrier", "definition": "The energy of the saddle less that of the path's end.", "eV": {"r²SCAN+rVV10": 0.21, "rev-vdW-DF2": 0.2, "RPBE": 0.2}, "agreement": "The slab's 2 methods with dispersion span 0.01 eV, or 5% of r²SCAN+rVV10's value.", "zero_point_term_to_add_eV": {"r²SCAN+rVV10": -0.01}}, {"quantity": "largest rise", "definition": "Each method's own largest rise from one state to a later one, between the reactants and the products, among the states that it calculated. In r²SCAN+rVV10 it's from the path's end to the products apart.", "eV": {"r²SCAN+rVV10": 3.26, "rev-vdW-DF2": 3.01, "RPBE": 1.62}, "agreement": "The slab's 2 methods with dispersion span 0.25 eV, or 8% of r²SCAN+rVV10's value.", "zero_point_term_to_add_eV": {"r²SCAN+rVV10": -0.02}}, {"quantity": "reaction energy", "definition": "The energy of the products apart less that of the surface before the step. It's negative where the step releases energy. The surface after is the lowest of 3 relaxed forms.", "eV": {"r²SCAN+rVV10": 3.13, "rev-vdW-DF2": 2.9, "RPBE": 1.52}, "agreement": "The slab's 2 methods with dispersion agree on the sign, and span 0.23 eV, or 7% of r²SCAN+rVV10's value. RPBE, without dispersion, has the same sign as r²SCAN+rVV10.", "zero_point_term_to_add_eV": {"r²SCAN+rVV10": -0.02}}, {"quantity": "reaction energy before anything leaves", "definition": "The energy of the path's end less that of the surface before the step. The path's end may not be the adsorbed product's lowest form.", "eV": {"r²SCAN+rVV10": -0.13, "rev-vdW-DF2": -0.11, "RPBE": -0.11}, "agreement": "The slab's 2 methods with dispersion agree on the sign, and span 0.02 eV, or 15% of r²SCAN+rVV10's value. RPBE, without dispersion, has the same sign as r²SCAN+rVV10.", "zero_point_term_to_add_eV": {"r²SCAN+rVV10": 0.0}}, {"quantity": "desorption energy of what leaves", "definition": "The energy of the products apart less that of the path's end. It includes the surface's relaxation afterwards, and no barrier to it was searched for. The path's end may not be the adsorbed product's lowest form.", "eV": {"r²SCAN+rVV10": 3.26, "rev-vdW-DF2": 3.01, "RPBE": 1.62}, "agreement": "The slab's 2 methods with dispersion agree on the sign, and span 0.25 eV, or 8% of r²SCAN+rVV10's value. RPBE, without dispersion, has the same sign as r²SCAN+rVV10.", "zero_point_term_to_add_eV": {"r²SCAN+rVV10": -0.02}}, {"quantity": "reaction energy to the lowest adsorbed product found", "definition": "The energy of the lowest adsorbed product of a separate search, to which no path was calculated, less that of the surface before the step. In it the adatom is on 2 terrace atoms, and has Cl at 2.26 Å (on 1 terrace atom) and Cl at 2.26 Å (on 1 terrace atom).", "eV": {"r²SCAN+rVV10": -0.48, "rev-vdW-DF2": -0.39, "RPBE": -0.09}, "agreement": "The slab's 2 methods with dispersion agree on the sign, and span 0.09 eV, or 19% of r²SCAN+rVV10's value. RPBE, without dispersion, has the same sign as r²SCAN+rVV10."}, {"quantity": "desorption energy from the lowest adsorbed product found", "definition": "The energy of the products apart less that of this adsorbed product. No barrier to it was searched for.", "eV": {"r²SCAN+rVV10": 3.61, "rev-vdW-DF2": 3.29, "RPBE": 1.6}, "agreement": "The slab's 2 methods with dispersion agree on the sign, and span 0.32 eV, or 9% of r²SCAN+rVV10's value. RPBE, without dispersion, has the same sign as r²SCAN+rVV10."}], "rate_constants": {"about": "log₁₀ of rates in s⁻¹ over one saddle at one site, by harmonic transition-state theory. Each takes its method's energies, and r²SCAN+rVV10's quantum vibrations of the atoms that the zero-point terms cover, with those under 50 cm⁻¹ raised to that. The spread is that of the methods with dispersion. It isn't the whole error, since tunnelling, other paths, anharmonic motion and the other atoms' entropy are left out. None is given where a barrier is too low for the theory, or from a molecule that the method binds by under 3kT. They haven't been checked against measurements, and aren't rates of growth or etching.", "tables": [{"of": "From the surface before the step over the saddle. The products lie above this saddle, so the whole step can be far slower.", "rates": [{"celsius": 25, "log10_per_second": {"r²SCAN+rVV10": 11.2, "rev-vdW-DF2": 11.2, "RPBE": 11.0}, "spread_in_decades": 0.0}, {"celsius": 250, "log10_per_second": {"r²SCAN+rVV10": 11.9, "rev-vdW-DF2": 11.8, "RPBE": 11.7}, "spread_in_decades": 0.1}, {"celsius": 600, "log10_per_second": {"r²SCAN+rVV10": 12.2, "rev-vdW-DF2": 12.1, "RPBE": 12.1}, "spread_in_decades": 0.1}]}, {"of": "Backwards from the path's end over the saddle.", "rates": [{"celsius": 25, "log10_per_second": {"r²SCAN+rVV10": 9.1, "rev-vdW-DF2": 9.2, "RPBE": 9.2}, "spread_in_decades": 0.1}, {"celsius": 250, "log10_per_second": {"r²SCAN+rVV10": 10.6, "rev-vdW-DF2": 10.7, "RPBE": 10.7}, "spread_in_decades": 0.1}, {"celsius": 600, "log10_per_second": {"r²SCAN+rVV10": 11.4, "rev-vdW-DF2": 11.5, "RPBE": 11.5}, "spread_in_decades": 0.1}]}]}, "notes": ["In the surface after the step the other adsorbed Cl atoms are in the lowest arrangement that was relaxed for this record, so the energies to the gas include their rearranging."], "states": {"about": "All of these are r²SCAN+rVV10's, unless a key names another method. An atom's number is its place in the cell, and a bonded neighbour is any atom within about 1.3 times the sum of the covalent radii, which at a saddle can be a mere contact. Energies count from the surface before the step, with any arriving gas far away. An imaginary wavenumber is from DFT's curvature along a direction that the optimiser's model gave, so its size is a lower limit. Atoms' moments are Hirshfeld's. Where a molecule has no bound empty level, its LUMO is a state of its box. A d band's centre is taken from 10 eV below the Fermi level to 5 eV above. The dipole is the whole cell's, and is positive where its positive end is on top.", "in_order": [{"state": "the surface before the step", "is": "a minimum", "energy_eV": 0.0, "lengths_Å": {"Pt65–Cl67": 3.54, "Pt56–Cl67": 2.39, "Pt51–Cl67": 2.41}, "bonded_neighbours_Å": {"Pt51": "Cl67 2.41, 9 Pt at 2.73 to 2.87", "Pt56": "Cl67 2.39, 9 Pt at 2.71 to 2.93", "Pt65": "Cl66 2.19, Pt49 2.54, Pt53 2.54, Pt52 2.56", "Cl67": "Pt56 2.39, Pt51 2.41"}, "bader_charges_e": {"Pt51": 0.15, "Pt56": 0.14, "Pt65": 0.25, "Cl67": -0.28}, "work_function_eV": 6.35, "d_band_centres_from_the_fermi_level_eV": {"Pt51": -2.79, "Pt56": -2.77, "Pt65": -2.21}, "dipole_e_Å": -0.31}, {"state": "the path's start", "is": "a minimum", "energy_eV": 0.0, "lengths_Å": {"Pt65–Cl67": 3.55, "Pt56–Cl67": 2.39, "Pt51–Cl67": 2.41}}, {"state": "the saddle", "is": "a saddle", "energy_eV": 0.08, "lengths_Å": {"Pt65–Cl67": 3.44, "Pt56–Cl67": 2.31, "Pt51–Cl67": 2.84}, "angles_deg": {"Pt56–Cl67–Pt65": 78, "Pt51–Cl67–Pt65": 96}, "imaginary_wavenumber_per_cm": 68, "bonded_neighbours_Å": {"Pt51": "9 Pt at 2.72 to 2.81", "Pt56": "Cl67 2.31, 9 Pt at 2.73 to 2.89", "Pt65": "Cl66 2.19, Pt49 2.54, Pt53 2.55, Pt52 2.56", "Cl67": "Pt56 2.31"}, "bader_charges_e": {"Pt51": 0.1, "Pt56": 0.17, "Pt65": 0.27, "Cl67": -0.32}, "work_function_eV": 6.39, "dipole_e_Å": -0.33}, {"state": "the path's end", "is": "a minimum", "energy_eV": -0.13, "lengths_Å": {"Pt65–Cl67": 2.4, "Pt56–Cl67": 2.38, "Pt51–Cl67": 3.74}, "bonded_neighbours_Å": {"Pt51": "9 Pt at 2.71 to 2.81", "Pt56": "Cl67 2.38, 9 Pt at 2.72 to 2.94", "Pt65": "Cl66 2.23, Cl67 2.40, Pt52 2.55, Pt53 2.55, Pt49 2.61", "Cl67": "Pt56 2.38, Pt65 2.40"}, "bader_charges_e": {"Pt51": 0.05, "Pt56": 0.16, "Pt65": 0.4, "Cl67": -0.28}, "work_function_eV": 6.42, "dipole_e_Å": -0.35}, {"state": "the surface after the step", "is": "a minimum", "bonded_neighbours_Å": {"Pt51": "9 Pt at 2.66 to 2.81", "Pt56": "9 Pt at 2.67 to 2.84"}, "bader_charges_e": {"Pt51": 0.02, "Pt56": 0.01}, "work_function_eV": 6.05, "dipole_e_Å": -0.13}, {"state": "the leaving gas", "is": "a molecule of PtCl₂", "lengths_Å": {"Pt65–Cl67": 2.15}, "bonded_neighbours_Å": {"Pt65": "Cl66 2.15, Cl67 2.15", "Cl67": "Pt65 2.15"}, "bader_charges_e": {"Pt65": 0.57, "Cl67": -0.29}, "moments_muB": {"molecule": 2.0, "Pt65": 1.16, "Cl66": 0.42, "Cl67": 0.42}, "homo_lumo_gap_eV": {"r²SCAN+rVV10": 1.53}}]}, "structures": {"about": "Positions in Å of the reacting groups and the atoms that hold them, with the vacuum along +z. The minima and saddles are r²SCAN+rVV10's. The slab is periodic in its plane, so two bonded atoms may be printed a cell apart.", "the path's start": "Pt49 0.03 6.41 12.79; Pt51 2.86 1.57 12.87; Pt52 1.43 4.03 12.77; Pt53 2.89 6.39 12.82; Pt56 4.25 4.00 12.91; Pt65 1.43 5.64 14.76; Cl66 1.48 5.82 16.94; Cl67 3.53 2.79 14.84", "the saddle": "Pt49 -0.04 6.46 12.81; Pt51 2.78 1.66 12.83; Pt52 1.39 4.07 12.79; Pt53 2.82 6.42 12.80; Pt56 4.17 4.03 12.92; Pt65 1.38 5.68 14.77; Cl66 1.28 6.07 16.92; Cl67 3.74 3.19 15.03", "the path's end": "Pt49 0.00 6.45 12.93; Pt51 2.77 1.65 12.80; Pt52 1.40 4.02 12.74; Pt53 2.82 6.44 12.72; Pt56 4.13 4.04 12.98; Pt65 1.60 5.54 14.78; Cl66 0.88 6.30 16.75; Cl67 3.59 4.31 15.29"}, "notes_on_the_results": {"doubts": ["The program warned of the electronic state or energy of the lowest adsorbed product (unconfirmed nonmagnetic state).", "The program warned of the electronic state or energy of the surface before the step (unconfirmed nonmagnetic state).", "The program warned of the electronic state or energy of the path's start (unconfirmed nonmagnetic state).", "The program warned of the electronic state or energy of the saddle (unconfirmed nonmagnetic state).", "The program warned of the electronic state or energy of the path's end (unconfirmed nonmagnetic state).", "The program warned of the electronic state or energy of the surface after the step (unconfirmed nonmagnetic state)."]}, "run_times": ["search for an adatom's site with the learned potential PET-MAD and D3(BJ), 2 runs (72 atoms): 620 to 824 s each on 16 vCPUs (AMD EPYC).", "r²SCAN+rVV10 relaxation, with the learned potential PET-MAD choosing the steps, 10 runs (69 to 72 atoms): 158 to 665 s each on 16 vCPUs (AMD EPYC, AMD EPYC 9755, Intel Xeon, Intel Xeon 6975P-C).", "r²SCAN+rVV10 single point, with a search for lower electronic states, 13 runs (69 to 72 atoms): 1,389 to 3,570 s each on 16 vCPUs (AMD EPYC, Intel Xeon, Intel Xeon Platinum 8488C).", "r²SCAN+rVV10 relaxations of a molecule in the DFT code, from several shapes and spins (3 atoms): 862 s on 8 vCPUs (AMD EPYC).", "starts for a second search with the learned potential PET-MAD and D3(BJ), 2 runs (72 atoms): 268 to 448 s each on 8 vCPUs (AMD EPYC, Intel Xeon).", "searches for saddles and their ends with a learned potential, and not DFT, 7 runs (72 atoms): 20 to 78 s each on one shared H100.", "single points on a second search's paths with the learned potential PET-MAD and D3(BJ), 2 runs (72 atoms): 43 to 53 s each on 4 vCPUs (AMD EPYC, Intel Xeon).", "search for the step's paths with the learned potential PET-MAD and D3(BJ), 2 runs (72 atoms): 1,222 to 2,004 s each on 16 vCPUs (AMD EPYC, Intel Xeon).", "r²SCAN+rVV10 search for saddles and their ends in the DFT code, with the learned potential PET-MAD choosing the steps (72 atoms): 3,313 s on 16 vCPUs (AMD EPYC).", "relaxations with the learned potential PET-MAD and D3(BJ) (69 atoms): 231 s on 8 vCPUs (Intel Xeon).", "r²SCAN+rVV10 relaxation of a molecule in the DFT code, with the learned potential PET-MAD choosing the steps, 2 runs (3 atoms): 28 to 31 s each on 8 vCPUs (AMD EPYC).", "r²SCAN+rVV10 single point of a molecule in the DFT code, with a search for lower electronic states, 2 runs (3 atoms): 27 to 89 s each on 8 vCPUs (AMD EPYC, Intel Xeon).", "rev-vdW-DF2 single point of a molecule in the DFT code, with a search for lower electronic states (3 atoms): 52 s on 8 vCPUs (Intel Xeon).", "RPBE single point of a molecule in the DFT code, with a search for lower electronic states (3 atoms): 20 s on 8 vCPUs (Intel Xeon).", "rev-vdW-DF2 single point, with a search for lower electronic states, 2 runs (72 atoms): 433 to 1,214 s each on 16 vCPUs (Intel Xeon).", "RPBE single point, with a search for lower electronic states, 2 runs (72 atoms): 342 to 589 s each on 16 vCPUs (AMD EPYC).", "rev-vdW-DF2 single points on 3 structures in the DFT code, with a search for lower electronic states (72 atoms): 2,013 s on 16 vCPUs (Intel Xeon).", "RPBE single points on 3 structures in the DFT code, with a search for lower electronic states (72 atoms): 1,923 s on 16 vCPUs (Intel Xeon).", "r²SCAN+rVV10 force constants by finite differences in the DFT code, 4 runs (69 to 72 atoms): 1,674 to 2,809 s each on 16 vCPUs (AMD EPYC, AMD EPYC 9R45, Intel Xeon).", "r²SCAN+rVV10 force constants by finite differences in the DFT code (3 atoms): 204 s on 8 vCPUs (Intel Xeon).", "relaxations with a learned potential, and not DFT (72 atoms): 1 s on one shared H100.", "r²SCAN+rVV10 rough relaxation of a proposed saddle across its mode in the DFT code, with the learned potential PET-MAD choosing the steps, 2 runs (72 atoms): 195 to 206 s each on 16 vCPUs (AMD EPYC 9755)."]}